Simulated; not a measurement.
{"reaction": "[Ni(H₂O)₆]²⁺ + CH₃S⁻ ⇌ [Ni(CH₃S)(H₂O)₅]⁺ + H₂O", "what": "Binding of CH₃S⁻, to give Ni(II) with 1 × methanethiolate, at a net charge of +1", "ligand": {"name": "methanethiolate", "as_a_neutral_molecule": "CH₄S", "SMILES_without_its_movable_protons,_and_with_its_donors_numbered": "C[S-:1]"}, "about": "An equilibrium in water at 25 °C and infinite dilution, of the sort that decides what wet etches, cleans and polishes dissolve and keep in solution. A complex here has one central atom, and is given in its lowest form found, with whatever number of bound waters that has. Ions and ligands are crossed to fill series, so many of these species would really precipitate, polymerise or react further, or form too slowly to be seen, and none of that is considered.", "series": ["Binding of CH₃S⁻, to give M(II) with 1 × methanethiolate, at a net charge of +1", "Binding of L, with a charge of −1, to give Ni(II) with 1 × L, at a net charge of +1", "Binding of CH₃S⁻, to give Ni(II) with n × methanethiolate, at a net charge of +2 − n"], "method": {"solvent": "There are two models of the water, both inside a continuum. The fuller one gives each solute 12 explicit outer waters, beyond any that are bound to its centre. The other has no outer waters. The continuum has no hydrogen bonds, and hydrates small or highly charged ions too weakly, so without outer waters a reaction that neutralises charge is often too favourable by many powers of ten.", "structures": "The learned potential OrbMol-v2, with a cheap continuum and corrections from DFT, searched the number of bound waters, the donors, the protons' places, the shape and the conformation. The lowest forms were then relaxed in B3LYP-D4 by PySCF, in C-PCM water with SMD's radii, with def2-SVP on H to F, def2-TZVP on heavier atoms (less the main groups' f functions), and diffuse functions on N, chalcogens and halogens. They were ranked by their free energy in ωB97M-V, the main method, less 8 kJ/mol for each bound water, which is our estimate of its gain from outer waters. The lowest was given outer waters, as were any close second and any likely form with one or two more bound waters, which may last only among outer ones. The lowest of those was then taken, by that method and the potential's vibrations, or by DFT's own where those were in doubt. It's used in every method. The model with no outer waters uses the form from which that cluster was begun, which needn't be its own lowest. Except under its clusters, a species is described below as it is with no outer waters.", "outer_waters": "The learned potential searched about 250 arrangements of the outer waters on that form, and B3LYP-D4 relaxed the whole of the likeliest cluster in which the solute keeps its protons and ligands. Its vibrations are from one-sided differences of DFT's forces, less the potential's estimate of their anharmonic error. A solute X has the chemical potential of X(H₂O)₁₂, less that of (H₂O)₁₂ at a twelfth of the liquid's concentration. One minimum so stands for the liquid's many arrangements. Bound waters may come off as it relaxes, which leaves more than 12 outer ones, and those further ones are subtracted at water's own chemical potential. The solute's conformation isn't searched again among the waters, so it may keep an inner hydrogen bond that they would really open. A free ligand, or an ion with only water's ligands, usually has the mean of two or three independent searches. Any CCSD(T) value with outer waters is ωB97M-V's, plus what CCSD(T) changes in the reaction without them, in which each proton is for this counted as H₃O⁺ less H₂O. There is none if a species has another form among the waters.", "free_energies": "All methods share the terms for nuclear motion: a rigid rotor with B3LYP-D4's unscaled harmonic vibrations, from differences of its forces, with Grimme's free-rotor entropy for modes under about 100 cm⁻¹. Small imaginary wavenumbers, which waters' nearly free turns often give, count as real. The terms include the spin's multiplicity and the symmetry number, which for a complex and its clusters is that of its donors on the nearest ideal polyhedron, halved if it's chiral and its ligand isn't. A linear complex has the whole molecule's, if that is larger. Other forms, conformers and orbital degeneracy aren't counted. Solutes are at 1 mol/L, and water is the pure liquid.", "energies": "Final energies are single points by PySCF, in the def2-TZVPD basis with density fitting, in SMD's continuum of water at 25 °C, with SMD18's radii for Br and I and at least 2 Å for each metal. Elements past Kr have def2's scalar-relativistic core potentials, and there is no other relativity, no spin–orbit coupling and no counterpoise correction. The second continuum is C-PCM, with 1.2 times the van der Waals radii (1.32 Å for H, and at least 2.4 Å for metals) and no surface tensions. The values in a vacuum are on the same structures. There most ions with two or more negative charges don't bind their last electrons, which only the basis holds in. Open shells are unrestricted. Several fillings of the centre's open shell were tried where its levels lie close.", "water": "With outer waters, a water molecule's chemical potential is the step from (H₂O)₁₂ to (H₂O)₁₃, by the means of about 16 searches of each. Without them, it's that of one molecule in the continuum, at 55.34 mol/L.", "properties": "Charges, spins and Wiberg's bond orders are of ωB97M-V's orbitals in SMD, in intrinsic atomic orbitals that are built on the free atoms' Hartree–Fock orbitals. The frontier levels are that calculation's too, where the lowest empty one is often a diffuse state, and the dipole is about the centre of mass.", "tests": "Of 464 species that were searched again with twice the starts, 13 came out over 14 kJ/mol lower with outer waters, which is 2.5 powers of ten in a constant, and 13 as much higher. The largest fall was 25 kJ/mol. Of 925 searches of outer waters on ions that had several, 1 ended over 25 kJ/mol above their middle one, or the lower of two. Such a stray is left out, but wouldn't be noticed in a complex with a ligand, which nearly always has only one. In 189 reactions with no outer waters, ωB97M-V/def2-QZVPPD was 2.9 kJ/mol from the main method on average (4.2% of their free energies' mean size). In 189 reactions with no outer waters, ωB97M-V by Psi4 was 0.9 kJ/mol from the main method on average (1.3% of their free energies' mean size).", "runs": "The runs below include those on rival forms, whose warnings needn't apply to the forms that are used."}, "doubts": ["Some of these results are doubtful; see the notes after them."], "results": [{"model": "with 12 outer waters", "equation": "[Ni(H₂O)₆]²⁺ + CH₃S⁻ ⇌ [Ni(CH₃S)(H₂O)₅]⁺ + H₂O", "known_error": "Against 553 binding constants that were measured, or follow from measured constants, ωB97M-V's values with 12 outer waters were 2.5 powers of ten off on average (50% of their mean size), with a mean error of +1.8. The other methods' average misses were: PBE0-D3(BJ) 3.3, r²SCAN-D4 2.9, CCSD(T) 2.5 (on 131). Between like-charged cases that differ only in the ion or the ligand, the 2741 changes were off by 67% of their measured mean size, and 92% of the 1754 of a power of ten or more had the right sign. Within one oxidation state, the 2708 changes were off by 67% of their measured mean size, and 92% of the 1736 of a power of ten or more had the right sign. The check of ωB97M-V, whose marks were 2 powers of ten, 50% and 85%, was missed. For the 270 with a ligand that we class, like this one, as binding by one donor, the mean error was +0.3, with a standard deviation of 1.9. For the 137 with this case's charges, the mean error was +1.3, with a standard deviation of 2.0. For the 43 with this ion, the mean error was +3.4, with a standard deviation of 2.5. Too few have this ligand to give an error for those.", "scatter": "Independent searches of one solute's outer waters scatter by about 6 kJ/mol, which here is a standard deviation of about 1.3 in the value.", "log₁₀ K of binding": {"ωB97M-V": 6.3, "PBE0-D3(BJ)": 7.3, "r²SCAN-D4": 7.3}, "agreement": "The 3 methods agree in sign, and span 1.0, or 16% of ωB97M-V's value. They share the structures and the model of the water, whose errors aren't in that spread."}, {"model": "with no outer waters", "equation": "[Ni(H₂O)₆]²⁺ + CH₃S⁻ ⇌ [Ni(CH₃S)(H₂O)₅]⁺ + H₂O", "known_error": "Against 553 binding constants that were measured, or follow from measured constants, ωB97M-V's values with no outer waters were 9.3 powers of ten off on average (185% of their mean size), with a mean error of +9.3. The other methods' average misses were: PBE0-D3(BJ) 10.0, r²SCAN-D4 10.1, LC-ωPBE-D3(BJ) 10.4, CCSD(T) 9.1 (on 188). Between like-charged cases that differ only in the ion or the ligand, the 2741 changes were off by 121% of their measured mean size, and 93% of the 1754 of a power of ten or more had the right sign. Within one oxidation state, the 2708 changes were off by 120% of their measured mean size, and 93% of the 1736 of a power of ten or more had the right sign. The check of ωB97M-V, whose marks were 2 powers of ten, 50% and 85%, was missed. For the 270 with a ligand that we class, like this one, as binding by one donor, the mean error was +6.9, with a standard deviation of 5.1. For the 137 with this case's charges, the mean error was +7.7, with a standard deviation of 4.2. For the 43 with this ion, the mean error was +9.3, with a standard deviation of 5.4. Too few have this ligand to give an error for those.", "log₁₀ K of binding": {"ωB97M-V": 13.3, "PBE0-D3(BJ)": 15.0, "r²SCAN-D4": 15.3, "LC-ωPBE-D3(BJ)": 15.8}, "agreement": "The 4 methods agree in sign, and span 2.5, or 19% of ωB97M-V's value. They share the structures and the model of the water, whose errors aren't in that spread.", "in_another_continuum": {"ωB97M-V in C-PCM": 12.4}}], "free_energy's_parts_kJ_per_mol": {"ωB97M-V energy in a vacuum": -893.6, "ωB97M-V SMD solvation": 811.3, "B3LYP-D4 nuclear motion, with spin and symmetry": 6.3, "total with no outer waters": -76.0, "ωB97M-V change to the model with outer waters": 40.0, "total with 12 outer waters": -36.0}, "species": [{"species": "[Ni(H₂O)₆]²⁺", "spin": "triplet", "spins_tried": ["triplet"], "ωB97M-V_⟨S²⟩": 2.003, "coordination_number": 6, "shape": "octahedral", "bonds_to_the_centre": [{"donor": "H₂O", "B3LYP-D4_lengths_Å": [2.083, 2.084, 2.085, 2.086, 2.086, 2.088], "ωB97M-V_bond_orders": [0.17, 0.17, 0.17, 0.17, 0.17, 0.16]}], "ωB97M-V_charges_e": {"Ni": 1.42, "H₂O, on average": 0.1}, "ωB97M-V_spin_on_the_centre": 1.78, "most_positive_proton": {"on": "O", "ωB97M-V_charge_e": 0.436, "B3LYP-D4_bond_length_Å": 0.972}, "ωB97M-V_levels_eV": {"highest filled": -11.33, "lowest empty": 0.349}, "ωB97M-V_dipole_D": 3.65, "ωB97M-V_SMD_solvation_energy_kJ_per_mol": -916.6, "B3LYP-D4_zero_point_energy_kJ_per_mol": 390.5, "B3LYP-D4_symmetric_stretch_of_the_bonds_to_the_centre_cm⁻¹": 361, "symmetry_number": 24, "searched": {"relaxations by the learned potential": 264, "constitutions ranked by DFT": 7, "forms that DFT began to relax": 5}, "its_clusters_with_outer_waters": [{"hydrogen_bonds_given_to_the_outer_waters": 12, "hydrogen_bonds_taken_from_them": 6, "ωB97M-V_charge_on_them_e": 0.51, "B3LYP-D4_bonds_to_the_centre_Å": {"H₂O": [2.1, 2.103, 2.104, 2.112, 2.113, 2.114]}, "ωB97M-V_chemical_potential_less_that_with_no_outer_waters_kJ_per_mol": -19.2}, {"hydrogen_bonds_given_to_the_outer_waters": 12, "hydrogen_bonds_taken_from_them": 5, "ωB97M-V_charge_on_them_e": 0.55, "B3LYP-D4_bonds_to_the_centre_Å": {"H₂O": [2.098, 2.099, 2.101, 2.102, 2.119, 2.124]}, "ωB97M-V_chemical_potential_less_that_with_no_outer_waters_kJ_per_mol": -19.9}, {"hydrogen_bonds_given_to_the_outer_waters": 12, "hydrogen_bonds_taken_from_them": 5, "ωB97M-V_charge_on_them_e": 0.56, "B3LYP-D4_bonds_to_the_centre_Å": {"H₂O": [2.079, 2.094, 2.108, 2.108, 2.121, 2.14]}, "ωB97M-V_chemical_potential_less_that_with_no_outer_waters_kJ_per_mol": -19.3}]}, {"species": "CH₃S⁻", "spin": "singlet", "ωB97M-V_most_negative_donor's_charge_e": -0.85, "ωB97M-V_levels_eV": {"highest filled": -6.916, "lowest empty": 1.245}, "ωB97M-V_dipole_D": 3.99, "ωB97M-V_SMD_solvation_energy_kJ_per_mol": -248.8, "B3LYP-D4_zero_point_energy_kJ_per_mol": 94.8, "symmetry_number": 3, "searched": {"relaxations by the learned potential": 88, "constitutions ranked by DFT": 1, "forms that DFT began to relax": 1}, "its_clusters_with_outer_waters": [{"hydrogen_bonds_given_to_the_outer_waters": 0, "hydrogen_bonds_taken_from_them": 5, "ωB97M-V_charge_on_them_e": -0.41, "ωB97M-V_chemical_potential_less_that_with_no_outer_waters_kJ_per_mol": -42.9}, {"hydrogen_bonds_given_to_the_outer_waters": 0, "hydrogen_bonds_taken_from_them": 4, "ωB97M-V_charge_on_them_e": -0.39, "ωB97M-V_chemical_potential_less_that_with_no_outer_waters_kJ_per_mol": -34.1}, {"hydrogen_bonds_given_to_the_outer_waters": 0, "hydrogen_bonds_taken_from_them": 5, "ωB97M-V_charge_on_them_e": -0.42, "ωB97M-V_chemical_potential_less_that_with_no_outer_waters_kJ_per_mol": -40.4}]}, {"species": "[Ni(CH₃S)(H₂O)₅]⁺", "spin": "triplet", "spins_tried": ["triplet"], "ωB97M-V_⟨S²⟩": 2.004, "coordination_number": 6, "shape": "octahedral", "opposite_each_other": ["H₂O and H₂O", "H₂O and H₂O", "H₂O and thiol S of CH₃S"], "bonds_to_the_centre": [{"donor": "thiol S of CH₃S", "B3LYP-D4_lengths_Å": [2.362], "ωB97M-V_bond_orders": [0.4]}, {"donor": "H₂O", "B3LYP-D4_lengths_Å": [2.12, 2.12, 2.125, 2.132, 2.154], "ωB97M-V_bond_orders": [0.15, 0.15, 0.15, 0.14, 0.12]}], "ωB97M-V_charges_e": {"Ni": 1.3, "CH₃S": -0.7, "H₂O, on average": 0.08}, "ωB97M-V_spin_on_the_centre": 1.73, "most_positive_proton": {"on": "O", "ωB97M-V_charge_e": 0.432, "B3LYP-D4_bond_length_Å": 0.971}, "ωB97M-V_levels_eV": {"highest filled": -7.902, "lowest empty": 0.495}, "ωB97M-V_dipole_D": 8.56, "ωB97M-V_SMD_solvation_energy_kJ_per_mol": -323.3, "B3LYP-D4_zero_point_energy_kJ_per_mol": 423.8, "symmetry_number": 4, "searched": {"relaxations by the learned potential": 132, "constitutions ranked by DFT": 7, "forms that DFT began to relax": 6}, "other_forms": [{"form": "[Ni(CH₃S)(H₂O)₄]⁺", "spin": "triplet", "shape": "trigonal bipyramidal", "donors": {"thiol S of CH₃S": 1, "H₂O": 4}, "free_energy_above_it_with_no_outer_waters_kJ_per_mol": {"ωB97M-V": 12.0, "PBE0-D3(BJ)": 8.7, "r²SCAN-D4": 8.7, "LC-ωPBE-D3(BJ)": 9.6}}], "B3LYP-D4_harmonic_wavenumbers_cm⁻¹": "36 74 95 100 105 118 127 136 138 144 146 159 162 178 189 212 214 231 248 299 311 312 316 422 444 480 482 496 536 549 559 573 587 702 949 952 1318 1436 1452 1564 1567 1577 1581 1586 3015 3105 3110 3695 3715 3753 3755 3756 3797 3803 3827 3827 3830", "B3LYP-D4_atoms_Å": "Ni 0.000 0.000 0.000; C 2.410 -0.441 2.285; S 2.129 0.617 0.816; H 1.636 -0.282 3.052; H 3.383 -0.185 2.731; H 2.432 -1.509 2.016; O -0.489 -1.513 1.403; O 0.837 -1.385 -1.370; O -0.935 1.467 1.221; O -1.919 -0.526 -0.824; O 0.079 1.455 -1.557; H -1.523 1.096 1.900; H 0.078 2.368 -1.229; H 0.194 -1.693 2.069; H 0.525 -2.298 -1.259; H -2.640 -0.513 -0.174; H 0.866 1.391 -2.123; H -0.176 1.834 1.710; H 1.782 -1.404 -1.137; H -0.662 -2.371 0.982; H -2.191 0.101 -1.514", "its_clusters_with_outer_waters": [{"hydrogen_bonds_given_to_the_outer_waters": 10, "hydrogen_bonds_taken_from_them": 6, "ωB97M-V_charge_on_them_e": 0.25, "B3LYP-D4_bonds_to_the_centre_Å": {"thiol S of CH₃S": [2.422], "H₂O": [2.104, 2.117, 2.125, 2.143, 2.191]}, "ωB97M-V_chemical_potential_less_that_with_no_outer_waters_kJ_per_mol": -27.6}], "the_first_cluster's_B3LYP-D4_atoms_Å": "Ni 0.000 0.000 0.000; C 2.755 -0.097 2.052; S 2.181 0.863 0.604; H 2.004 -0.060 2.854; H 3.694 0.337 2.424; H 2.929 -1.147 1.782; O 0.184 -1.779 1.133; O 0.696 -1.087 -1.711; O -0.982 0.960 1.594; O -1.949 -0.832 -0.558; O -0.356 1.703 -1.220; H -1.875 1.294 1.326; H -0.456 2.546 -0.713; H -0.454 -1.807 1.894; H 0.266 -1.973 -1.684; H -2.551 -0.923 0.218; H 0.337 1.899 -1.915; H -0.492 1.737 1.936; H 1.672 -1.258 -1.660; H -0.064 -2.533 0.569; H -2.420 -0.219 -1.166; O 0.734 3.097 2.194; H 1.153 3.458 2.989; H 1.411 2.524 1.742; O 3.383 -1.281 -1.404; H 3.853 -0.911 -2.168; H 3.253 -0.515 -0.794; O 1.436 2.254 -3.121; H 1.333 1.433 -3.655; H 2.341 2.220 -2.734; O -1.646 -1.904 3.131; H -1.430 -1.320 3.874; H -2.420 -1.483 2.689; O -0.679 4.089 0.130; H -0.110 3.902 0.918; H -0.256 4.829 -0.331; O 0.850 -0.173 -4.324; H 0.676 -0.549 -3.430; H -0.018 -0.129 -4.754; O -0.865 -3.262 -1.142; H -1.544 -2.556 -1.063; H -1.243 -3.956 -1.702; O -3.673 -0.831 1.607; H -4.549 -1.240 1.537; H -3.808 0.137 1.490; O -2.947 1.332 -1.892; H -3.286 1.537 -2.775; H -1.996 1.599 -1.873; O -3.213 4.486 1.137; H -2.285 4.448 0.798; H -3.138 4.814 2.046; O -3.492 1.780 0.822; H -3.450 1.708 -0.156; H -3.500 2.749 1.015; O 3.881 2.271 -1.770; H 4.566 1.692 -2.137; H 3.572 1.808 -0.959"}], "notes_on_the_results": {"doubts": ["CH₃S⁻: In a cluster with outer waters: It has an imaginary wavenumber of 119i cm⁻¹, which was counted as real, so it may not be a minimum."]}, "run_times": ["a search by a learned potential (OrbMol-v2, with a cheap continuum), with single points by B3LYP-D4 in C-PCM water in PySCF, 3 runs (3 to 19 atoms): 18 to 114 s each on 8 vCPUs (AMD EPYC, Intel Xeon).", "relaxation of the likeliest forms by B3LYP-D4 in C-PCM water, in PySCF, 2 runs (19 to 21 atoms): 481 to 1,337 s each on 8 vCPUs (AMD EPYC).", "a search by a learned potential (OrbMol-v2, with a cheap continuum), with single points and forces by B3LYP-D4 in C-PCM water in PySCF, 2 runs (19 to 21 atoms): 189 to 215 s each on 8 vCPUs (AMD EPYC, Intel Xeon).", "relaxation of the likeliest forms by B3LYP-D4 in C-PCM water, in PySCF, 2 runs (3 to 5 atoms): 17 to 29 s each on 4 vCPUs (AMD EPYC).", "vibrations by B3LYP-D4 in C-PCM water, in PySCF, 2 runs (3 to 5 atoms): 5 to 18 s each on 4 vCPUs (AMD EPYC).", "def2-TZVPD single points in PySCF, in four functionals in SMD water, and in ωB97M-V also in C-PCM and a vacuum, 10 runs (3 to 21 atoms): 11 to 887 s each on 4 vCPUs (AMD EPYC, Intel Xeon).", "vibrations by B3LYP-D4 in C-PCM water, in PySCF, 3 runs (18 to 21 atoms): 258 to 459 s each on 16 vCPUs (AMD EPYC).", "a search of outer waters by a learned potential (OrbMol-v2, with a cheap continuum), 7 runs (41 to 57 atoms): 345 to 1,250 s each on 32 vCPUs (AMD EPYC, Intel Xeon).", "relaxation with outer waters by B3LYP-D4 in C-PCM water, in PySCF, 7 runs (41 to 57 atoms): 333 to 1,402 s each on 16 vCPUs (AMD EPYC, Intel Xeon).", "vibrations with outer waters by B3LYP-D4 in C-PCM water, in PySCF, 16 runs (41 to 57 atoms): 874 to 2,148 s each on 32 vCPUs (AMD EPYC, Intel Xeon).", "def2-TZVPD single points in PySCF, in three functionals in SMD water, 3 runs (55 atoms): 1,381 to 1,486 s each on 16 vCPUs (AMD EPYC, Intel Xeon).", "def2-TZVPD single points in PySCF, in three functionals in SMD water, 3 runs (41 atoms): 575 to 874 s each on 8 vCPUs (AMD EPYC, Intel Xeon).", "def2-TZVPD single points in PySCF, in three functionals in SMD water (57 atoms): 1,006 s on 32 vCPUs (AMD EPYC)."]}